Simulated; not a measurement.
{"formula": "FrTaBr6", "space_group": "C2/c", "property": "relaxed structure and formation energy", "method": {"name": "r²SCAN+rVV10", "program": "dft", "known_error": "On compounds with a large volume per atom in our tests, it missed measured formation enthalpies by 0.06 eV per atom and volumes by 1.7% on average."}, "notes": ["A learned potential took the relaxation's first steps, and DFT finished it. No distortion of lower symmetry was looked for, except any that an order of spins or orbitals brings, so the crystal may be unstable against one.", "The values with spin–orbit coupling rest on a further run, with no atom moved. All the others leave it out.", "The hull is built from a list of measured and predicted phases of these elements, in the same method. Most of those were relaxed by a learned potential and then loosely by DFT, which in a few left the potential's cell as it was.", "A label such as Br1 counts that element's sites, in the structure's order.", "The formation energy is relative to bcc Fr (a calculated form, as the solid has never been made), bcc Ta and solid Br₂.", "Our list of phases has no other structure of this formula, so none was compared.", "Nearly all the compounds of Fr from which the hull is built are copies of like elements' compounds, so a missing competing phase is likelier than usual.", "Francium has no stable isotope, so this crystal is radioactive.", "The gap of a halide in r²SCAN+rVV10 is typically 25 to 35% too narrow, by our tests.", "With spin–orbit coupling a gap in r²SCAN+rVV10 is usually too narrow, so it needn't be nearer the real one than the gap without."], "structure": {"cell": {"a": 12.762, "b": 6.607, "c": 12.892, "beta": 101.48}, "sites": [["Fr", "4e", 0, 0.1019, 0.25], ["Ta", "4c", 0.25, 0.25, 0], ["Br", "8f", 0.0776, 0.3951, 0.8966], ["Br", "8f", 0.1512, 0.0621, 0.538], ["Br", "8f", 0.2141, 0.4159, 0.1656]], "relaxed_in": "r²SCAN+rVV10", "before_relaxation": {"source": "a guess, made by putting other elements into another crystal's structure, with its cell estimated from like compounds, by learned potentials and a fit to DFT's volumes", "space_group": "C2/c", "cell": {"a": 12.915, "b": 6.82, "c": 13.079, "beta": 101.67}, "sites": [["Fr", "4e", 0, 0.0938, 0.25], ["Ta", "4c", 0.25, 0.25, 0], ["Br", "8f", 0.0794, 0.3958, 0.8973], ["Br", "8f", 0.1507, 0.0564, 0.5333], ["Br", "8f", 0.2141, 0.4046, 0.1661]]}}, "values": {"formation_energy_eV_per_atom": -1.357, "energy_above_hull_meV_per_atom": 0, "band_gap_eV": 2.29, "gap_is_direct": false, "least_direct_gap_eV": 2.32, "density_g_per_cm3": 5.51, "volume_Å3_per_atom": 33.29, "magnetic_order": "none", "formation_energy_with_spin_orbit_eV_per_atom": -1.355, "band_gap_with_spin_orbit_eV": 2.08, "least_direct_gap_with_spin_orbit_eV": 2.11, "dimensions_of_bonding": 3, "is_polar": false, "nearest_neighbours_Å": {"Ta–Br": 2.52, "Fr–Br": 3.76}, "neighbours": {"Fr": "12 Br at 3.76 to 3.85 Å [FrBr₁₂ anticuboctahedron]", "Ta": "6 Br at 2.52 Å [TaBr₆ octahedron]", "Br1": "1 Ta at 2.52 Å and 2 Fr at 3.82 and 3.85 Å", "Br2": "1 Ta at 2.52 Å and 2 Fr at 3.80 and 3.84 Å", "Br3": "1 Ta at 2.52 Å and 2 Fr at 3.76 and 3.80 Å"}, "lowest_mixture_of_other_formulas": [{"formula": "TaBr5", "space_group": "Pnma", "share_of_atoms": 0.75, "formation_energy_eV_per_atom": -1.05, "structure_is_from": "the Materials Project"}, {"formula": "FrBr", "space_group": "Pm-3m", "share_of_atoms": 0.25, "formation_energy_eV_per_atom": -1.992, "structure_is_by_analogy": true}], "energy_above_that_mixture_meV_per_atom": -71}, "notes_on_the_results": {"notes": ["The relaxed crystal is itself among the listed phases, one built by analogy with a form of CsTaI₆.", "No moments survive from a start with parallel spins.", "The band gap is indirect, from a point near k = (0, 0.15, 0) to the zone-boundary point k = (0.5, 0.5, −0.5). The least direct gap lies at the zone-boundary point k = (0.5, 0.5, −0.5). Here k is in the reciprocal axes of the conventional cell."]}, "run_times": {"relaxation_and_ground_state": ["The learned potential PET-MAD, first guess at the structure, which DFT may not use (16 atoms): 13 s on 4 vCPUs (AMD EPYC).", "r²SCAN+rVV10 single point, 2 runs (16 atoms): 24 s (72 k-points) and 48 s (24 k-points, spin-polarised) on 16 vCPUs (Intel Xeon).", "r²SCAN+rVV10 single point (16 atoms, 15 k-points): 55 s on 4 vCPUs (Intel Xeon).", "r²SCAN+rVV10 relaxation (16 atoms, 24 k-points, 7 steps): 87 s on 16 vCPUs (Intel Xeon).", "r²SCAN+rVV10 single point with band energies, 2 runs (16 atoms, 24 k-points): 26 s (bands at 32 k-points) and 27 s (bands at 65 k-points) on 16 vCPUs (Intel Xeon).", "r²SCAN+rVV10+SOC single point with band energies, 2 runs (16 atoms, 15 k-points): 1.9 min (bands at 11 k-points) and 15 min (with a search for the band edges over many further k-points) on 16 vCPUs (Intel Xeon).", "Together these used 5.5 vCPU-hours."]}}